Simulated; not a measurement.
{"formula": "FeNi3", "space_group": "Pmmm", "property": "optical response and colour of a metal", "method": {"name": "r²SCAN", "program": "dft", "known_error": "In our tests on 21 metals, its reflectance near 633 nm missed the measured one by 4 percentage points in the median, but by 19 to 28 in copper, TiN and AuAl₂, and in an earlier test by 38 in VN."}, "notes": ["The spectrum is that of independent particles, without local fields or spin–orbit coupling. The free electrons' damping isn't calculated, but taken as 0.1 eV. The transitions between bands are smeared by 0.1 eV, and their lifetimes, which would smooth peaks and dips, are left out.", "A reflectance is a flat surface's at normal incidence, and the colour is that of its mirror reflection in daylight. They and ε are means over polarisations. The film is free-standing and has that mean ε, and the sunlight is AM1.5G. The sphere is far smaller than the wavelength, and a value for a range is a mean over photon energy.", "These are the figures of the magnetic order that is given, and can change much with that order. The plasma energy and colour can be far off if the moments are false.", "The lowest plasmon is taken as the first energy at which ε₁ rises through zero with an ε₂ under 2, or under 5 if that zero is sharp. The strongest peak of energy loss can lie far higher. Over 8 eV ε₁ often grazes zero, so the plasmon can be many eV wide, and another zero could have counted. Its energy hasn't been tested against measurement.", "The remaining notes are on the crystal's structure and ground state.", "r²SCAN puts the magnetic metals Cr, Fe and Co too low in energy beside many of their compounds, so one that has been made can seem unstable, most of all where that element is among its competing phases.", "r²SCAN can give a metal moments that are too large, or that the real one lacks, and can choose the wrong order."], "structure": {"cell": {"a": 2.484, "b": 3.499, "c": 4.991}, "sites": [["Fe", "1a", 0, 0, 0], ["Ni", "1c", 0, 0, 0.5], ["Ni", "2t", 0.5, 0.5, 0.2561]], "relaxed_in": "r²SCAN", "starting_structure": "a calculated one from the Alexandria database"}, "values": {"unscreened_plasma_energy_of_free_electrons_eV": 6.68, "least_unscreened_plasma_energy_over_polarisations_eV": 6.19, "polarisation_of_plasmon_and_onset": "along a", "lowest_plasmon_eV": 11.64, "interband_onset_eV": null, "reflectance_percent": {"450 nm": 65, "550 nm": 64, "633 nm": 65, "650 nm": 65}, "permittivity_at_633_nm": {"ε1": -7.8, "ε2": 29}, "interband_ε2": {"0.5 eV": 29, "0.75 eV": 22, "1 eV": 28, "1.25 eV": 32, "1.5 eV": 30, "2 eV": 28, "3 eV": 14, "5 eV": 4.8}, "plasmonic_quality_−ε1/ε2_at_633_nm": 0.27, "colour_CIELAB": {"L*": 84, "a*": 1, "b*": -1, "C*": 1}, "sunlight_absorbed_by_an_opaque_piece_percent": 32, "daylight_through_a_10_nm_film_percent": 16, "width_of_hyperbolic_range_eV": 0.0, "absorption_of_a_small_sphere_in_water_um2_per_um3": {"400 to 700 nm": 12, "700 to 1350 nm": 4.2}, "mean_interband_ε2_from_800_to_2500_nm": 28}, "ground_state": {"method": "r²SCAN", "program": "dft", "energy_above_hull_meV_per_atom": 57, "magnetic_order": "ferromagnetic"}, "notes_on_the_results": {"notes": ["The free electrons' plasma energy is 6.68 eV (7.5 along a, 6.3 along b and 6.2 along c). The plasmon is given for light polarised along a, where the crystal conducts best. That polarisation's ε₁ first rises through zero at 10.49 eV, but with an ε₂ of 2.2 that is too damped to count as a plasmon. With such a loss a zero counts only if its width is under a fifth of its energy, and this one's width is 8.62 eV. The lowest zero that is sharp, or has little loss, is the plasmon at 11.64 eV.", "Up to 8 eV, the mean ε₂ of the transitions between bands has local peaks of 32 at 1.2 eV and 4.8 at 6.9 eV. For light polarised along a, the ε₂ of the transitions between bands is already over 1 at 0.3 eV, the lowest energy that is looked at, so no onset is given. A clear window, in which it stays under 1 just above the plasmon, is looked for only where the plasmon lies under 5 eV.", "At 633 nm, depending on the polarisation, it reflects 66% along a, 65% along b and 64% along c, a contrast of 3 points by the unrounded values.", "The absorption of a small sphere of it in water has no strong, clear peak between 0.5 and 5 eV, but rises to 108 μm² per μm³ by 5 eV. The sphere's plasmon needs ε₁ near −3.5 and a small ε₂.", "The remaining notes are on the crystal's structure and ground state.", "The crystal lies 57 meV per atom above another structure of this formula, a measured one (COD 9013941) in space group Pm-3m."]}, "run_times": {"this_property": ["r²SCAN single point with independent-particle optics (4 atoms, 4,788 k-points, 36 empty bands, spin-polarised): 8.8 min on 16 vCPUs (AMD EPYC)."]}}